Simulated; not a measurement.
{"material": "amorphous Zn₀.₉Al₀.₁O₀.₇₆N₀.₁₉ on Si", "family": "amorphous insulators on silicon, germanium and other cubic channels", "design": {"channel": "Si", "host": "Zn", "guest": "Al", "share": 0.1, "nitrogen": 0.2}, "what": "one periodic stack of amorphous Zn₀.₉Al₀.₁O₀.₇₆N₀.₁₉ and Si(001), with two interfaces", "formula": "Al8Zn72N18O73Si88", "method": "A stack is periodic, with two abrupt interfaces on Si(001), and has no native oxide, interlayer, hydrogen or fixed charge. The insulator has just enough extra anions to take the electrons of the faces' cut bonds. The insulator was melted and quenched between the faces by the learned potential PET-MAD, with every mass set to 25 u, under restraints that keep the channel whole, its back bonds free of anions, the anions apart and the film unpolarised. Then r²SCAN relaxed it for up to about eight steps at one k-point, with the channel's inner planes held, and lined up the two sides by the potentials at their atoms. The insulator's edges are medians over 6 cells of the glass alone, which PET-MAD quenched and r²SCAN relaxed. They are from PBE0 with 1/ε∞ of exact exchange, in one snapshot of PET-MAD's zero-point and 300 K vibrations. The channel's edges are HSE06's at r²SCAN's lattice, with the valence edge raised as spin–orbit coupling raises r²SCAN's. The code is our DFT code, but for the channel's lattice and spin–orbit shift and the glass's ε∞, which are VASP's.", "check_against_measurements": {"summary": "This method failed its check, against internal photoemission from one group on 12 channels and photoemission from seven groups on silicon. Between channels, a change in the insulator's conduction edge over the channel's valence edge was 0.68 eV off (root mean square), where 0.5 was allowed and predicting no change gives 0.70. A change of insulator was 0.69 eV off for electrons, against 0.64, and 0.87 for holes, against 0.92. Without silica, both were about twice as far off as predicting no change. Against internal photoemission, the conduction edges of insulators other than silica lay 0.5 eV too low on silicon, on average, and 0.5 eV too high on germanium. Barriers for holes were 0.7 eV too high on average, and Al₂O₃'s and HfO₂'s on silicon 0.9 to 2.3 eV too high. Nine of the alloy channels weren't compared, SiGe among them. The channel's gap, which the barrier for electrons subtracts, is unchecked, as are the density, the permittivity and the bonds.", "properties": {}}, "caveats": ["The potential feels no long-range field, and it sets where the ions near the interface end up, and so the interface's dipole. Melting eight pairs again in r²SCAN moved their mean barriers by up to 0.7 eV, and the standard errors leave that out.", "A stack has a gap if r²SCAN gives it over 0.3 eV at its one k-point. The others are averaged in, and the mean is unsound if they are the majority.", "By our own rule, a cell is partly crystallised if its cations' strongest Bragg peak is over half a perfect crystal's. Glassy ones have 0.15 to 0.4 of it, and some lie between.", "The hybrid's gaps of these glasses can miss those of real films by about 2 eV either way. Silica's is 9.9 eV against a measured 8.9 (Afanas'ev and Stesmans, 2000)."], "this_stack": {"electron_barrier_ev": null, "hole_barrier_ev": null, "r2scan_gap_at_one_k_point_ev": 0.004}, "mean_of_all_stacks": {"electron_barrier_ev": null, "hole_barrier_ev": null, "percent_with_a_gap": 30.0}, "partly_crystallised": false, "strongest_bragg_peak_of_the_cations": 0.252, "mean_atom_of_the_channel_faces": {"bonds_to_insulator_anions": 2.062, "bonds_to_insulator_cations": 0.062, "bonds_along_the_face": 0.0, "share_with_under_four_bonds": 0.0}, "largest_force_left_ev_angstrom": 0.07, "quench_ps": 14.7, "structure_from_learned_potential": {"lattice_angstrom": [[10.88, 0.0, 0.0], [0.0, 10.88, 0.0], [0.0, 0.0, 36.132]], "sites_fractional": [["Si", 0.9819, 0.9856, 0.3741], ["Si", 0.2772, 0.2765, 0.3782], ["Si", 0.0155, 0.5178, 0.3781], ["Si", 0.2211, 0.73, 0.3787], ["Si", 0.5093, 0.0168, 0.3693], ["Si", 0.7295, 0.2114, 0.373], ["Si", 0.4932, 0.4834, 0.3774], ["Si", 0.7925, 0.7861, 0.3867], ["Si", 0.1239, 0.3752, 0.3407], ["Si", 0.3683, 0.1314, 0.3359], ["Si", 0.1196, 0.8685, 0.3379], ["Si", 0.3769, 0.6282, 0.3418], ["Si", 0.6319, 0.3748, 0.3395], ["Si", 0.8744, 0.1179, 0.3342], ["Si", 0.6306, 0.8634, 0.3423], ["Si", 0.8787, 0.6361, 0.3415], ["Si", 0.0019, 0.2512, 0.3013], ["Si", 0.2448, 0.9981, 0.3014], ["Si", 0.999, 0.7476, 0.3], ["Si", 0.2512, 0.5015, 0.3028], ["Si", 0.5025, 0.254, 0.3006], ["Si", 0.7443, 0.9915, 0.3006], ["Si", 0.5009, 0.7483, 0.3027], ["Si", 0.7537, 0.5061, 0.3031], ["Si", 0.125, 0.125, 0.2635], ["Si", 0.375, 0.375, 0.2635], ["Si", 0.125, 0.625, 0.2635], ["Si", 0.375, 0.875, 0.2635], ["Si", 0.625, 0.125, 0.2635], ["Si", 0.875, 0.375, 0.2635], ["Si", 0.625, 0.625, 0.2635], ["Si", 0.875, 0.875, 0.2635], ["Si", 0.0, 0.0, 0.2258], ["Si", 0.25, 0.25, 0.2258], ["Si", 0.0, 0.5, 0.2258], ["Si", 0.25, 0.75, 0.2258], ["Si", 0.5, 0.0, 0.2258], ["Si", 0.75, 0.25, 0.2258], ["Si", 0.5, 0.5, 0.2258], ["Si", 0.75, 0.75, 0.2258], ["Si", 0.125, 0.375, 0.1882], ["Si", 0.375, 0.125, 0.1882], ["Si", 0.125, 0.875, 0.1882], ["Si", 0.375, 0.625, 0.1882], ["Si", 0.625, 0.375, 0.1882], ["Si", 0.875, 0.125, 0.1882], ["Si", 0.625, 0.875, 0.1882], ["Si", 0.875, 0.625, 0.1882], ["Si", 0.0, 0.25, 0.1506], ["Si", 0.25, 0.0, 0.1506], ["Si", 0.0, 0.75, 0.1506], ["Si", 0.25, 0.5, 0.1506], ["Si", 0.5, 0.25, 0.1506], ["Si", 0.75, 0.0, 0.1506], ["Si", 0.5, 0.75, 0.1506], ["Si", 0.75, 0.5, 0.1506], ["Si", 0.125, 0.125, 0.1129], ["Si", 0.375, 0.375, 0.1129], ["Si", 0.125, 0.625, 0.1129], ["Si", 0.375, 0.875, 0.1129], ["Si", 0.625, 0.125, 0.1129], ["Si", 0.875, 0.375, 0.1129], ["Si", 0.625, 0.625, 0.1129], ["Si", 0.875, 0.875, 0.1129], ["Si", 0.9964, 0.005, 0.0747], ["Si", 0.2466, 0.2511, 0.074], ["Si", 0.005, 0.4973, 0.0738], ["Si", 0.2492, 0.7483, 0.0754], ["Si", 0.5058, 0.9983, 0.0766], ["Si", 0.7505, 0.2474, 0.0721], ["Si", 0.5051, 0.4953, 0.0767], ["Si", 0.7525, 0.7462, 0.0737], ["Si", 0.1285, 0.3785, 0.0324], ["Si", 0.3771, 0.1185, 0.0406], ["Si", 0.122, 0.8779, 0.0391], ["Si", 0.3843, 0.6213, 0.0402], ["Si", 0.6145, 0.3702, 0.0347], ["Si", 0.8729, 0.1188, 0.0321], ["Si", 0.6335, 0.8826, 0.0373], ["Si", 0.8874, 0.626, 0.0355], ["Si", 0.9757, 0.272, 0.9972], ["Si", 0.2727, 0.9763, 0.0052], ["Si", 0.9938, 0.7703, 0.9994], ["Si", 0.2935, 0.4813, 0.999], ["Si", 0.4736, 0.2533, 0.0008], ["Si", 0.7761, 0.9636, 0.9926], ["Si", 0.4879, 0.7716, 0.005], ["Si", 0.7973, 0.5053, 0.9888], ["Zn", 0.3892, 0.8876, 0.7936], ["Zn", 0.7535, 0.4647, 0.8168], ["O", 0.2376, 0.2249, 0.826], ["Zn", 0.404, 0.6243, 0.4893], ["Zn", 0.4832, 0.5756, 0.941], ["Zn", 0.5033, 0.6077, 0.788], ["Zn", 0.3128, 0.3738, 0.456], ["Zn", 0.4947, 0.4061, 0.8647], ["O", 0.9143, 0.296, 0.635], ["Al", 0.4287, 0.2966, 0.5224], ["Zn", 0.2465, 0.5874, 0.88], ["Zn", 0.0869, 0.2045, 0.6332], ["Zn", 0.0735, 0.7525, 0.9091], ["O", 0.0408, 0.8371, 0.7079], ["O", 0.7891, 0.5587, 0.9454], ["O", 0.7899, 0.8121, 0.5276], ["Zn", 0.6944, 0.1993, 0.8657], ["O", 0.9432, 0.4583, 0.4134], ["Zn", 0.868, 0.2247, 0.7774], ["O", 0.2651, 0.5375, 0.4696], ["O", 0.1021, 0.49, 0.8042], ["O", 0.3734, 0.359, 0.9882], ["Zn", 0.9448, 0.7203, 0.5304], ["Zn", 0.403, 0.125, 0.8491], ["Zn", 0.1023, 0.798, 0.8254], ["O", 0.8288, 0.5697, 0.5455], ["Zn", 0.1902, 0.492, 0.6082], ["O", 0.3317, 0.9642, 0.8425], ["Zn", 0.903, 0.7212, 0.7116], ["Zn", 0.8804, 0.3206, 0.4434], ["N", 0.7072, 0.002, 0.9501], ["O", 0.3884, 0.0096, 0.4803], ["Zn", 0.5849, 0.6957, 0.44], ["Zn", 0.0173, 0.9443, 0.6677], ["O", 0.5958, 0.598, 0.573], ["Zn", 0.1545, 0.3233, 0.5502], ["Zn", 0.0007, 0.5004, 0.8502], ["Zn", 0.8118, 0.9615, 0.9054], ["Zn", 0.3498, 0.8731, 0.8863], ["Zn", 0.1423, 0.0563, 0.7905], ["O", 0.8745, 0.3782, 0.9864], ["O", 0.8698, 0.8144, 0.6371], ["Zn", 0.0867, 0.941, 0.5805], ["N", 0.2527, 0.2387, 0.4245], ["O", 0.8042, 0.8339, 0.8239], ["N", 0.5295, 0.7826, 0.8041], ["Zn", 0.8482, 0.4068, 0.524], ["O", 0.0792, 0.7194, 0.9639], ["Zn", 0.1186, 0.5401, 0.5059], ["Zn", 0.0002, 0.1397, 0.5156], ["Zn", 0.1339, 0.6686, 0.445], ["Zn", 0.8146, 0.0416, 0.4405], ["O", 0.7297, 0.353, 0.5673], ["O", 0.0089, 0.2234, 0.9549], ["Zn", 0.2576, 0.7324, 0.9629], ["Zn", 0.9346, 0.2944, 0.9074], ["O", 0.5085, 0.165, 0.5371], ["O", 0.5547, 0.5242, 0.4161], ["O", 0.9119, 0.8109, 0.8995], ["Zn", 0.3509, 0.0993, 0.4363], ["Zn", 0.8169, 0.7358, 0.9403], ["Zn", 0.4577, 0.5855, 0.6529], ["O", 0.476, 0.3409, 0.4777], ["O", 0.8674, 0.5472, 0.7039], ["Zn", 0.0959, 0.1717, 0.4355], ["Zn", 0.9984, 0.7002, 0.6163], ["Zn", 0.4187, 0.8334, 0.439], ["O", 0.8127, 0.0653, 0.8628], ["Zn", 0.8412, 0.7071, 0.8592], ["O", 0.5241, 0.2389, 0.62], ["O", 0.0826, 0.0635, 0.3959], ["N", 0.7598, 0.3003, 0.9084], ["Zn", 0.6266, 0.1891, 0.5781], ["Zn", 0.1707, 0.8638, 0.7409], ["Zn", 0.719, 0.4414, 0.7296], ["Zn", 0.8739, 0.5885, 0.4527], ["N", 0.8701, 0.8441, 0.9806], ["Zn", 0.1321, 0.4543, 0.6847], ["O", 0.4635, 0.9582, 0.9163], ["Zn", 0.599, 0.7975, 0.851], ["N", 0.2548, 0.16, 0.8963], ["Zn", 0.2699, 0.0718, 0.5142], ["Al", 0.7298, 0.5093, 0.5805], ["Al", 0.7357, 0.4711, 0.9037], ["O", 0.1605, 0.5043, 0.5543], ["O", 0.6114, 0.1211, 0.3792], ["Zn", 0.7265, 0.7136, 0.6389], ["O", 0.9561, 0.1663, 0.465], ["O", 0.3526, 0.5732, 0.6108], ["O", 0.7568, 0.7006, 0.4226], ["O", 0.2562, 0.7905, 0.4191], ["Zn", 0.3613, 0.1338, 0.751], ["Zn", 0.3886, 0.1101, 0.9317], ["N", 0.0382, 0.0337, 0.6237], ["O", 0.9761, 0.2913, 0.5419], ["Zn", 0.9569, 0.4779, 0.7493], ["O", 0.5753, 0.5032, 0.9039], ["N", 0.5353, 0.2342, 0.847], ["Zn", 0.5539, 0.3222, 0.6644], ["O", 0.3159, 0.4339, 0.8733], ["O", 0.7821, 0.5528, 0.6239], ["Zn", 0.7683, 0.9802, 0.5332], ["O", 0.5739, 0.7073, 0.663], ["Zn", 0.825, 0.2179, 0.6746], ["O", 0.2041, 0.3062, 0.6031], ["O", 0.3845, 0.3814, 0.3854], ["Zn", 0.8619, 0.9792, 0.6105], ["O", 0.5432, 0.7445, 0.962], ["Zn", 0.6835, 0.1821, 0.9414], ["O", 0.0654, 0.3532, 0.8777], ["O", 0.6653, 0.8049, 0.8982], ["Zn", 0.6905, 0.8075, 0.7804], ["Zn", 0.5516, 0.0659, 0.4949], ["N", 0.2825, 0.9872, 0.7607], ["O", 0.2706, 0.2544, 0.5141], ["O", 0.4263, 0.4052, 0.5576], ["N", 0.7604, 0.8114, 0.7325], ["O", 0.7879, 0.4334, 0.4736], ["O", 0.1348, 0.2804, 0.6816], ["N", 0.8246, 0.3909, 0.773], ["O", 0.9086, 0.0873, 0.701], ["Zn", 0.6116, 0.4434, 0.4656], ["O", 0.3136, 0.561, 0.9595], ["O", 0.5817, 0.6072, 0.4887], ["Zn", 0.8277, 0.973, 0.7341], ["O", 0.1186, 0.0309, 0.5346], ["Zn", 0.143, 0.3268, 0.7938], ["N", 0.7761, 0.0805, 0.5764], ["O", 0.4446, 0.2768, 0.752], ["O", 0.0651, 0.5497, 0.6426], ["Zn", 0.865, 0.2383, 0.5852], ["O", 0.1769, 0.7385, 0.7808], ["O", 0.5728, 0.4702, 0.8167], ["O", 0.7137, 0.0334, 0.4835], ["O", 0.2651, 0.7433, 0.9081], ["O", 0.7837, 0.2126, 0.4145], ["Zn", 0.4286, 0.4487, 0.73], ["N", 0.8243, 0.532, 0.8624], ["Zn", 0.6813, 0.678, 0.5274], ["Al", 0.2186, 0.3034, 0.8699], ["O", 0.1156, 0.5279, 0.732], ["O", 0.5154, 0.1932, 0.961], ["O", 0.0579, 0.1999, 0.7676], ["N", 0.0516, 0.9682, 0.8301], ["O", 0.696, 0.3127, 0.6931], ["Al", 0.4393, 0.5621, 0.5693], ["Zn", 0.8976, 0.4682, 0.654], ["O", 0.4224, 0.4342, 0.6777], ["Al", 0.1938, 0.5793, 0.7722], ["O", 0.0925, 0.6612, 0.8616], ["Al", 0.5885, 0.8828, 0.9343], ["O", 0.2445, 0.0357, 0.9651], ["Zn", 0.1642, 0.0475, 0.8629], ["Zn", 0.3769, 0.3016, 0.6037], ["Zn", 0.0488, 0.1886, 0.7153], ["O", 0.3598, 0.8521, 0.992], ["Zn", 0.6356, 0.7043, 0.712], ["O", 0.3692, 0.6714, 0.5394], ["Al", 0.8789, 0.9819, 0.8253], ["O", 0.8383, 0.0561, 0.7831], ["O", 0.3473, 0.5371, 0.7698], ["Zn", 0.5197, 0.3047, 0.7979], ["N", 0.1208, 0.6202, 0.3923], ["O", 0.6568, 0.4667, 0.9999], ["Zn", 0.2121, 0.6948, 0.5584], ["N", 0.0088, 0.6485, 0.4821], ["N", 0.0644, 0.7678, 0.5714], ["N", 0.8684, 0.9174, 0.4003], ["O", 0.5842, 0.5577, 0.7383], ["Zn", 0.1511, 0.1538, 0.9386], ["O", 0.4386, 0.9813, 0.4073]]}, "structure_after_r2scan": {"lattice_angstrom": [[10.88, 0.0, 0.0], [0.0, 10.88, 0.0], [0.0, 0.0, 36.132]], "sites_fractional": [["Si", 0.9807, 0.9867, 0.3757], ["Si", 0.2745, 0.2823, 0.3783], ["Si", 0.0152, 0.5207, 0.3781], ["Si", 0.222, 0.7333, 0.3787], ["Si", 0.507, 0.0187, 0.3705], ["Si", 0.727, 0.214, 0.3726], ["Si", 0.4906, 0.4884, 0.3777], ["Si", 0.7846, 0.7886, 0.3867], ["Si", 0.122, 0.3769, 0.3405], ["Si", 0.3661, 0.1336, 0.3369], ["Si", 0.119, 0.8718, 0.3385], ["Si", 0.3759, 0.6312, 0.3414], ["Si", 0.6299, 0.3782, 0.3398], ["Si", 0.8748, 0.1199, 0.3349], ["Si", 0.6281, 0.8659, 0.3426], ["Si", 0.8756, 0.6387, 0.3423], ["Si", 0.0017, 0.2511, 0.3011], ["Si", 0.2452, 0.9993, 0.3016], ["Si", 0.9989, 0.7487, 0.3007], ["Si", 0.251, 0.5022, 0.3028], ["Si", 0.5019, 0.254, 0.3012], ["Si", 0.7453, 0.9928, 0.3011], ["Si", 0.5015, 0.7496, 0.3023], ["Si", 0.7539, 0.5067, 0.303], ["Si", 0.125, 0.125, 0.2635], ["Si", 0.375, 0.375, 0.2635], ["Si", 0.125, 0.625, 0.2635], ["Si", 0.375, 0.875, 0.2635], ["Si", 0.625, 0.125, 0.2635], ["Si", 0.875, 0.375, 0.2635], ["Si", 0.625, 0.625, 0.2635], ["Si", 0.875, 0.875, 0.2635], ["Si", 0.0, 0.0, 0.2258], ["Si", 0.25, 0.25, 0.2258], ["Si", 0.0, 0.5, 0.2258], ["Si", 0.25, 0.75, 0.2258], ["Si", 0.5, 0.0, 0.2258], ["Si", 0.75, 0.25, 0.2258], ["Si", 0.5, 0.5, 0.2258], ["Si", 0.75, 0.75, 0.2258], ["Si", 0.125, 0.375, 0.1882], ["Si", 0.375, 0.125, 0.1882], ["Si", 0.125, 0.875, 0.1882], ["Si", 0.375, 0.625, 0.1882], ["Si", 0.625, 0.375, 0.1882], ["Si", 0.875, 0.125, 0.1882], ["Si", 0.625, 0.875, 0.1882], ["Si", 0.875, 0.625, 0.1882], ["Si", 0.0, 0.25, 0.1506], ["Si", 0.25, 0.0, 0.1506], ["Si", 0.0, 0.75, 0.1506], ["Si", 0.25, 0.5, 0.1506], ["Si", 0.5, 0.25, 0.1506], ["Si", 0.75, 0.0, 0.1506], ["Si", 0.5, 0.75, 0.1506], ["Si", 0.75, 0.5, 0.1506], ["Si", 0.125, 0.125, 0.1129], ["Si", 0.375, 0.375, 0.1129], ["Si", 0.125, 0.625, 0.1129], ["Si", 0.375, 0.875, 0.1129], ["Si", 0.625, 0.125, 0.1129], ["Si", 0.875, 0.375, 0.1129], ["Si", 0.625, 0.625, 0.1129], ["Si", 0.875, 0.875, 0.1129], ["Si", 0.9961, 0.005, 0.0751], ["Si", 0.2465, 0.2509, 0.0742], ["Si", 0.0038, 0.4972, 0.0739], ["Si", 0.2486, 0.749, 0.0757], ["Si", 0.5049, 0.9987, 0.0767], ["Si", 0.7506, 0.2478, 0.0723], ["Si", 0.5055, 0.4939, 0.0771], ["Si", 0.7524, 0.7459, 0.0738], ["Si", 0.1273, 0.3773, 0.0327], ["Si", 0.3747, 0.1169, 0.0408], ["Si", 0.1199, 0.8775, 0.0396], ["Si", 0.3828, 0.6205, 0.0412], ["Si", 0.6126, 0.3669, 0.0353], ["Si", 0.8717, 0.1178, 0.0328], ["Si", 0.631, 0.8815, 0.0376], ["Si", 0.8867, 0.6258, 0.0355], ["Si", 0.9748, 0.2698, 0.9977], ["Si", 0.2685, 0.9762, 0.0052], ["Si", 0.9927, 0.7704, 0.9994], ["Si", 0.292, 0.482, 0.0002], ["Si", 0.4701, 0.2518, 0.0008], ["Si", 0.7727, 0.9632, 0.9934], ["Si", 0.4831, 0.7702, 0.0057], ["Si", 0.7954, 0.5032, 0.9895], ["Zn", 0.3915, 0.8933, 0.7935], ["Zn", 0.7504, 0.4598, 0.8161], ["O", 0.2324, 0.2231, 0.8245], ["Zn", 0.4015, 0.6502, 0.4911], ["Zn", 0.473, 0.576, 0.9392], ["Zn", 0.5064, 0.6161, 0.791], ["Zn", 0.3098, 0.388, 0.4547], ["Zn", 0.4883, 0.4069, 0.8649], ["O", 0.9202, 0.305, 0.638], ["Al", 0.4281, 0.3056, 0.5202], ["Zn", 0.2308, 0.584, 0.8723], ["Zn", 0.0928, 0.2015, 0.6332], ["Zn", 0.0742, 0.7599, 0.9077], ["O", 0.0354, 0.841, 0.7054], ["O", 0.7869, 0.5566, 0.9464], ["O", 0.7954, 0.8314, 0.53], ["Zn", 0.6898, 0.1977, 0.8658], ["O", 0.9435, 0.4634, 0.4139], ["Zn", 0.8599, 0.2138, 0.7707], ["O", 0.2649, 0.5483, 0.4726], ["O", 0.1187, 0.4808, 0.8119], ["O", 0.3716, 0.3598, 0.9893], ["Zn", 0.9519, 0.7429, 0.5244], ["Zn", 0.3936, 0.1277, 0.8481], ["Zn", 0.0868, 0.7934, 0.8215], ["O", 0.8253, 0.5857, 0.5436], ["Zn", 0.1775, 0.494, 0.6093], ["O", 0.3281, 0.9639, 0.8421], ["Zn", 0.9013, 0.7223, 0.7131], ["Zn", 0.8745, 0.3271, 0.4432], ["N", 0.7017, 0.0009, 0.9514], ["O", 0.3786, 0.016, 0.4804], ["Zn", 0.5743, 0.6985, 0.4415], ["Zn", 0.0274, 0.9324, 0.6632], ["O", 0.6026, 0.6143, 0.5839], ["Zn", 0.1502, 0.331, 0.5497], ["Zn", 0.992, 0.4889, 0.8499], ["Zn", 0.8077, 0.9588, 0.9064], ["Zn", 0.3553, 0.8637, 0.8836], ["Zn", 0.1355, 0.0535, 0.7903], ["O", 0.8725, 0.3758, 0.9879], ["O", 0.824, 0.8306, 0.6289], ["Zn", 0.0762, 0.9498, 0.5789], ["N", 0.2468, 0.2483, 0.4248], ["O", 0.7978, 0.8309, 0.8267], ["N", 0.5315, 0.7909, 0.8056], ["Zn", 0.8441, 0.4185, 0.5235], ["O", 0.0773, 0.7225, 0.9639], ["Zn", 0.1136, 0.548, 0.5066], ["Zn", 0.9858, 0.1511, 0.5166], ["Zn", 0.1375, 0.6707, 0.4445], ["Zn", 0.8096, 0.0461, 0.4392], ["O", 0.7323, 0.371, 0.5702], ["O", 0.0054, 0.2201, 0.9555], ["Zn", 0.2549, 0.7327, 0.9602], ["Zn", 0.9266, 0.2888, 0.9074], ["O", 0.5077, 0.1757, 0.5363], ["O", 0.5473, 0.532, 0.4169], ["O", 0.9097, 0.8106, 0.9011], ["Zn", 0.3472, 0.109, 0.4355], ["Zn", 0.8118, 0.7354, 0.9408], ["Zn", 0.4402, 0.5777, 0.6564], ["O", 0.4728, 0.3416, 0.4749], ["O", 0.8756, 0.5489, 0.7056], ["Zn", 0.0908, 0.1804, 0.4364], ["Zn", 0.9325, 0.7165, 0.6013], ["Zn", 0.4088, 0.8467, 0.4438], ["O", 0.8097, 0.0643, 0.8643], ["Zn", 0.8501, 0.7012, 0.8601], ["O", 0.5137, 0.2557, 0.6195], ["O", 0.0784, 0.0609, 0.3997], ["N", 0.7531, 0.2986, 0.9094], ["Zn", 0.6227, 0.2102, 0.5777], ["Zn", 0.1664, 0.8576, 0.7402], ["Zn", 0.7144, 0.4458, 0.7311], ["Zn", 0.8704, 0.5943, 0.4508], ["N", 0.8672, 0.8441, 0.9819], ["Zn", 0.1974, 0.4103, 0.6882], ["O", 0.4575, 0.9527, 0.9171], ["Zn", 0.61, 0.8045, 0.8518], ["N", 0.2513, 0.1586, 0.8953], ["Zn", 0.2611, 0.0843, 0.5135], ["Al", 0.7404, 0.5264, 0.5815], ["Al", 0.7306, 0.4692, 0.9041], ["O", 0.1553, 0.5137, 0.5559], ["O", 0.6114, 0.1216, 0.3793], ["Zn", 0.688, 0.7185, 0.6298], ["O", 0.9491, 0.1743, 0.4655], ["O", 0.3583, 0.5467, 0.6114], ["O", 0.7465, 0.7058, 0.4232], ["O", 0.2549, 0.7951, 0.419], ["Zn", 0.3474, 0.1324, 0.7489], ["Zn", 0.3835, 0.1069, 0.9301], ["N", 0.024, 0.0361, 0.6234], ["O", 0.9718, 0.3061, 0.5421], ["Zn", 0.959, 0.4593, 0.746], ["O", 0.5709, 0.5026, 0.9043], ["N", 0.5295, 0.2339, 0.8481], ["Zn", 0.5244, 0.3243, 0.6664], ["O", 0.3099, 0.4325, 0.8739], ["O", 0.8261, 0.58, 0.6204], ["Zn", 0.7646, 0.0024, 0.5316], ["O", 0.5612, 0.6942, 0.6647], ["Zn", 0.8099, 0.2457, 0.6747], ["O", 0.2007, 0.3053, 0.6017], ["O", 0.3816, 0.3872, 0.3856], ["Zn", 0.844, 0.9934, 0.6092], ["O", 0.5372, 0.7421, 0.963], ["Zn", 0.6781, 0.1796, 0.9416], ["O", 0.0589, 0.3464, 0.8792], ["O", 0.6664, 0.8041, 0.9008], ["Zn", 0.6899, 0.8142, 0.7803], ["Zn", 0.544, 0.0746, 0.4937], ["N", 0.2762, 0.9809, 0.7606], ["O", 0.269, 0.2652, 0.5145], ["O", 0.44, 0.4196, 0.5537], ["N", 0.759, 0.8136, 0.7322], ["O", 0.7833, 0.4414, 0.4734], ["O", 0.1641, 0.2345, 0.683], ["N", 0.8218, 0.3859, 0.7721], ["O", 0.8737, 0.1291, 0.7108], ["Zn", 0.6066, 0.4495, 0.4659], ["O", 0.3099, 0.5615, 0.961], ["O", 0.5808, 0.6114, 0.4921], ["Zn", 0.8167, 0.9786, 0.7322], ["O", 0.11, 0.0464, 0.5351], ["Zn", 0.1455, 0.3242, 0.7873], ["N", 0.774, 0.1048, 0.5748], ["O", 0.4311, 0.2771, 0.7536], ["O", 0.1055, 0.5171, 0.6555], ["Zn", 0.8677, 0.2563, 0.5873], ["O", 0.1364, 0.7207, 0.7753], ["O", 0.5683, 0.4681, 0.8167], ["O", 0.7063, 0.0414, 0.482], ["O", 0.2601, 0.7384, 0.9056], ["O", 0.7814, 0.2173, 0.414], ["Zn", 0.4281, 0.4548, 0.7361], ["N", 0.8193, 0.5269, 0.8627], ["Zn", 0.6954, 0.695, 0.5217], ["Al", 0.2115, 0.3025, 0.868], ["O", 0.1352, 0.458, 0.7403], ["O", 0.5079, 0.1922, 0.9608], ["O", 0.0514, 0.192, 0.7666], ["N", 0.0448, 0.9642, 0.8298], ["O", 0.6722, 0.3306, 0.6923], ["Al", 0.4494, 0.5708, 0.571], ["Zn", 0.9311, 0.4849, 0.6552], ["O", 0.3872, 0.4337, 0.6843], ["Al", 0.1889, 0.5664, 0.775], ["O", 0.0765, 0.6646, 0.8605], ["Al", 0.5836, 0.8812, 0.9356], ["O", 0.2377, 0.0346, 0.9652], ["Zn", 0.1608, 0.0426, 0.8621], ["Zn", 0.3741, 0.3303, 0.5996], ["Zn", 0.0448, 0.1747, 0.7134], ["O", 0.3551, 0.8508, 0.9926], ["Zn", 0.6359, 0.7063, 0.7115], ["O", 0.3713, 0.6821, 0.5439], ["Al", 0.8722, 0.9811, 0.826], ["O", 0.8232, 0.048, 0.7841], ["O", 0.3473, 0.5565, 0.773], ["Zn", 0.5138, 0.3013, 0.7987], ["N", 0.124, 0.6206, 0.3916], ["O", 0.6557, 0.4646, 0.0013], ["Zn", 0.2084, 0.6984, 0.5603], ["N", 0.0066, 0.6549, 0.4802], ["N", 0.0584, 0.7762, 0.5696], ["N", 0.864, 0.9178, 0.4003], ["O", 0.5816, 0.5628, 0.7399], ["Zn", 0.1452, 0.1505, 0.9366], ["O", 0.4406, 0.9864, 0.4096]]}, "definitions": "The barrier for holes is the channel's valence edge less the insulator's, and that for electrons is the insulator's conduction edge less the channel's. By our own rule, the glass's valence edge passes over one filled level for every 20 anions, which in oxides usually puts it 0.2 to 0.7 eV under the highest, and with nitrogen can put it further. Its conduction edge passes over up to as many empty levels that are spread over fewer than ten atoms.", "notes_on_the_results": {"why_null": "Most of this design's stacks have no gap, so charge can cross their interfaces and pin the line-up. The mean barriers are left null, as are those of each stack with no gap."}, "run_times": ["r²SCAN and HSE06 on the channel's crystal in our DFT code (8 atoms): 26 s on 16 vCPUs (Intel Xeon).", "melt, quench and vibrations of the glass with PET-MAD, 6 runs (137 atoms): 1,464 to 2,942 s each on 4 vCPUs (AMD EPYC, Intel Xeon).", "r²SCAN relaxation of the glass in our DFT code, 6 runs (137 atoms): 277 to 1,744 s each on 16 vCPUs (Intel Xeon).", "levels of the glass in our DFT code, once with HSE06 and twice with dielectric-dependent PBE0, 6 runs (137 atoms): 796 to 1,626 s each on 16 vCPUs (Intel Xeon).", "melt and quench of the insulator on the channel with PET-MAD, 10 runs (259 atoms): 1,018 to 1,546 s each on 16 vCPUs (AMD EPYC, Intel Xeon).", "r²SCAN relaxation of the stack in our DFT code, 10 runs (259 atoms): 207 to 738 s each on 16 vCPUs (AMD EPYC, Intel Xeon)."]}